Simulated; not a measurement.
{"formula": "BaZn4Ge3", "space_group": "P4/mmm", "property": "optical response and colour of a metal", "method": {"name": "r²SCAN", "program": "dft", "known_error": "In our tests on 21 metals, its reflectance near 633 nm missed the measured one by 4 percentage points in the median, but by 19 to 28 in copper, TiN and AuAl₂, and in an earlier test by 38 in VN."}, "notes": ["The spectrum is that of independent particles, without local fields or spin–orbit coupling. The free electrons' damping isn't calculated, but taken as 0.1 eV. The transitions between bands are smeared by 0.1 eV, and their lifetimes, which would smooth peaks and dips, are left out.", "A reflectance is a flat surface's at normal incidence, and the colour is that of its mirror reflection in daylight. They and ε are means over polarisations. The film is free-standing and has that mean ε, and the sunlight is AM1.5G. The sphere is far smaller than the wavelength, and a value for a range is a mean over photon energy. The dip is the lowest clear local minimum from 390 to 750 nm, and its place is only rough.", "The lowest plasmon is taken as the first energy at which ε₁ rises through zero with an ε₂ under 2, or under 5 if that zero is sharp. The strongest peak of energy loss can lie far higher. Over 8 eV ε₁ often grazes zero, so the plasmon can be many eV wide, and another zero could have counted. Its energy hasn't been tested against measurement."], "structure": {"cell": {"a": 4.509, "c": 7.885}, "sites": [["Ba", "1a", 0, 0, 0], ["Zn", "4i", 0, 0.5, 0.3268], ["Ge", "1b", 0, 0, 0.5], ["Ge", "2h", 0.5, 0.5, 0.1638]], "relaxed_in": "r²SCAN", "starting_structure": "a calculated one from the Alexandria database"}, "values": {"unscreened_plasma_energy_of_free_electrons_eV": 3.29, "least_unscreened_plasma_energy_over_polarisations_eV": 3.09, "polarisation_of_plasmon_and_onset": "none, as they are those of the mean ε", "lowest_plasmon_eV": 12.92, "interband_onset_eV": null, "reflectance_percent": {"450 nm": 55, "550 nm": 53, "633 nm": 53, "650 nm": 53}, "permittivity_at_633_nm": {"ε1": 4.7, "ε2": 22}, "dip_in_reflectance": {"wavelength_nm": 600, "reflectance_percent": 52}, "interband_ε2": {"0.5 eV": 65, "0.75 eV": 26, "1 eV": 19, "1.25 eV": 27, "1.5 eV": 31, "2 eV": 22, "3 eV": 23, "5 eV": 6.5}, "colour_CIELAB": {"L*": 78, "a*": 0, "b*": -2, "C*": 2}, "sunlight_absorbed_by_an_opaque_piece_percent": 44, "daylight_through_a_10_nm_film_percent": 20, "width_of_hyperbolic_range_eV": 0.0, "absorption_of_a_small_sphere_in_water_um2_per_um3": {"400 to 700 nm": 10, "700 to 1350 nm": 4.3}, "mean_interband_ε2_from_800_to_2500_nm": 29}, "ground_state": {"method": "r²SCAN", "program": "dft", "energy_above_hull_meV_per_atom": 33, "magnetic_order": "none"}, "notes_on_the_results": {"notes": ["The free electrons' plasma energy is 3.29 eV (3.4 across c and 3.1 along c). The mean ε₁ first rises through zero at 0.90 eV, but with an ε₂ of 22 that is too damped to count as a plasmon. The lowest zero that is sharp, or has little loss, is the plasmon at 12.92 eV.", "Up to 8 eV, the mean ε₂ of the transitions between bands has a local peak of 32 at 1.4 eV. It is already over 1 at 0.3 eV, the lowest energy that is looked at, so no onset is given. A clear window, in which it stays under 1 just above the plasmon, is looked for only where the plasmon lies under 5 eV.", "At 633 nm, depending on the polarisation, it reflects 56% across c and 47% along c, a contrast of 9 points.", "The absorption of a small sphere of it in water has no strong, clear peak between 0.5 and 5 eV, but rises to 70 μm² per μm³ by 5 eV. The sphere's plasmon needs ε₁ near −3.5 and a small ε₂.", "From 2.35 eV to 3.22 eV, ε₁ is negative for one polarisation and positive for another, and that is the widest of several such stretches. But to count as hyperbolic it has to be larger in size than ε₂ in both, and no such range is 0.05 eV wide. Within that stretch it comes nearest at 2.97 eV, where ε is −5.1 + 21i across c and 6.7 + 28i along c."]}, "run_times": {"this_property": ["r²SCAN single point with independent-particle optics (8 atoms, 384 k-points, 192-point k-mesh for the optics, 103 bands, k·p interpolation between the k-points): 75 s on 4 vCPUs (AMD EPYC)."]}}